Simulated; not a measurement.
{"series": "Selective deposition: a molecule's loss from a layer of SiMe₃(NMe₂) [(dimethylamino)trimethylsilane] on methylated amorphous SiO₂ (a model of SiOCH), with 2.8 Si–CH₃ and 1.4 OH per nm², by each co-reactant", "what_changes": "the co-reactant", "about": "These values are gathered from the members' own records, and the series may have further members that aren't given here. A pair of members is compared in the methods that have both. The methods disagree on it if two put it in opposite orders, each by more than any stated margin, and it's otherwise too close to tell if one is within that margin. Signs are counted likewise. A percentage is null where the mean size is within the margin. Agreement between methods doesn't show that they're right.", "quantities": [{"quantity": "the energy of the fastest reaction's top, from the reactants, in eV", "methods_and_checks": ["Each member is the first loss from one small, full layer, of a molecule from its better-held half (or of the nearest pairs, for a disulfide). A molecule's going back as it came is left out of the losses by heat. Which sorts were searched depends on what lies near those molecules, such as a proton of the face's, so a difference between members may be their packings' doing. A lower path, or another reaction altogether, may exist. Plane-wave PAW DFT on slabs in the DFT code. Learned potentials proposed the structures, r²SCAN+rVV10 converged them, and any other method is a single point on those. Energies have no zero-point terms. The fastest of the searched reactions is taken for each member, by transition-state theory at 250 °C and 10 Pa, so its sort can change along the series. No rate can exceed the gas's collisions with a site. A star marks what is bound to the surface, and an amorphous face is one small patch, whose sites may not be typical. A product can fall back until its by-product leaves, or until a further step uses it up, which is assumed to take a second. An H atom that splits off an arriving molecule on a metal is assumed not to return. This method's transition states missed our check against measurements: r²SCAN+rVV10 put 18 of 19, mostly of small molecules on silicon and metals, lower against the gas than experiments do, and was off by 0.38 eV on average (76% of their mean size, or 3.7 decades in a rate at 250 °C), and rev-vdW-DF2 by 0.30 eV (59%). A second check judged r²SCAN+rVV10's mean errors by pass marks that we fixed beforehand. Its measurements are mostly of small molecules, and its desorptions mostly of weakly bound ones, near 200 K. The 55 free-energy barriers to desorption from metals were 22% off, mostly too high, which passes, but is no better than guessing one value for all (rev-vdW-DF2 was 30% off, mostly too low, and misses). Without Au and Ag r²SCAN+rVV10's error is 32%, which would miss. The 31 on bare oxides and graphite were 18% off, which passes (rev-vdW-DF2 was 29% off, and misses). The 20 prefactors of desorption were 1.5 decades off, mostly too high, which only just passes, but is no better than guessing one value for all. The 16 free-energy barriers to a first reaction on metals were 26% off, mostly too low, which misses (rev-vdW-DF2 was 26% off, mostly too low, and misses). The 14 free-energy barriers to a layer's decomposition on metals were 51% off, mostly too high, which misses, and is no better than guessing one value for all (rev-vdW-DF2 was 50% off, and misses). The worst was four times too high, in a perfect layer that left its fragments no free site, and 3 more layers gave no value. The 10 chances that a precursor reacts at a collision were 4.2 decades off, too high in 8, which misses, and is no better than guessing one value for all (rev-vdW-DF2 was 4.0 decades off, too high in 8, and misses). About half of those references are our estimates from the dose that saturates a face, whereas the calculation is for its best site. The 12 chances that H₂ or CH₄ reacts at a collision with a metal were 1.6 decades off, too high in 12, which passes (rev-vdW-DF2 was 1.0 decades off, too high in 10, and passes). The 43 full layers' densities were 27% off, which misses. On metals the outcome was right for 42 of 43 molecules that react on heating, and 18 of 27 that leave whole, which misses. Another 5 of its slowest cases hadn't ended. No rate was checked for a precursor of Mo, Ru or Hf, on a native oxide, or for any precursor on a layer. These are calculated steps on ideal slabs, and no forecast of whether or where a film grows, even where the methods agree. A rule that we built on such steps called 22 of 50 published cases of selective deposition rightly (44%), where always saying “no selectivity” gets 25."], "members": [{"member": "HCl [hydrogen chloride]", "note": "C₃H₉Si* + HCl → C₃H₉ClSi + H*.", "r²SCAN+rVV10": 1.1, "rev-vdW-DF2": 1.09, "optB88-vdW": 1.08, "HSE06-D3(BJ)": 1.15, "ωB97M-V": 1.17}, {"member": "HNMe₂ [dimethylamine]", "note": "C₃H₉Si* + HNMe₂ → C₅H₁₅NSi + H*. A stretch of its way has no located saddle, and a higher one may lie there. In r²SCAN+rVV10 its products lie 0.29 eV above that top, which can matter more to its rate.", "r²SCAN+rVV10": 0.71, "rev-vdW-DF2": 0.67, "optB88-vdW": 0.6, "HSE06-D3(BJ)": 0.8, "ωB97M-V": 0.71}, {"member": "H₂ [hydrogen]", "note": "C₃H₉Si* + H₂ → C₃H₁₀Si + H*.", "r²SCAN+rVV10": 2.55, "rev-vdW-DF2": 2.48, "optB88-vdW": 2.53, "HSE06-D3(BJ)": 2.57, "ωB97M-V": 2.67}, {"member": "H₂O [water]", "note": "C₃H₉Si* + H₂O → C₃H₁₀OSi + H*.", "r²SCAN+rVV10": 1.09, "rev-vdW-DF2": 1.06, "optB88-vdW": 1.05, "HSE06-D3(BJ)": 1.21, "ωB97M-V": 1.15}, {"member": "NH₃ [ammonia]", "note": "C₃H₉Si* + NH₃ → C₃H₁₁NSi + H*.", "r²SCAN+rVV10": 1.03, "rev-vdW-DF2": 0.97, "optB88-vdW": 0.95, "HSE06-D3(BJ)": 1.1, "ωB97M-V": 1.06}], "agreement": {"margin": 0.03, "all methods": {"on_each_member's_sign": {"agree": 5, "disagree": 0}, "on_each_pair's_order": {"agree": 9, "disagree": 0, "too_close_to_tell": 1}}, "rev-vdW-DF2 against r²SCAN+rVV10": {"on_each_member's_sign": {"agree": 5, "disagree": 0}, "on_each_pair's_order": {"agree": 9, "disagree": 0, "too_close_to_tell": 1}, "mean_difference": -0.042, "mean_absolute_difference_as_percent_of_the_mean_size": 3.2, "mean_absolute_difference_in_changes_between_members_as_percent_of_their_mean_size": 4.0}, "optB88-vdW against r²SCAN+rVV10": {"on_each_member's_sign": {"agree": 5, "disagree": 0}, "on_each_pair's_order": {"agree": 9, "disagree": 0, "too_close_to_tell": 1}, "mean_difference": -0.054, "mean_absolute_difference_as_percent_of_the_mean_size": 4.2, "mean_absolute_difference_in_changes_between_members_as_percent_of_their_mean_size": 6.4}, "HSE06-D3(BJ) against r²SCAN+rVV10": {"on_each_member's_sign": {"agree": 5, "disagree": 0}, "on_each_pair's_order": {"agree": 9, "disagree": 0, "too_close_to_tell": 1}, "mean_difference": 0.07, "mean_absolute_difference_as_percent_of_the_mean_size": 5.4, "mean_absolute_difference_in_changes_between_members_as_percent_of_their_mean_size": 6.4}, "ωB97M-V against r²SCAN+rVV10": {"on_each_member's_sign": {"agree": 5, "disagree": 0}, "on_each_pair's_order": {"agree": 9, "disagree": 0, "too_close_to_tell": 1}, "mean_difference": 0.056, "mean_absolute_difference_as_percent_of_the_mean_size": 4.3, "mean_absolute_difference_in_changes_between_members_as_percent_of_their_mean_size": 7.5}}}, {"quantity": "the fastest reaction's barrier from the bound molecule, in eV", "methods_and_checks": ["Each member is the first loss from one small, full layer, of a molecule from its better-held half (or of the nearest pairs, for a disulfide). A molecule's going back as it came is left out of the losses by heat. Which sorts were searched depends on what lies near those molecules, such as a proton of the face's, so a difference between members may be their packings' doing. A lower path, or another reaction altogether, may exist. Plane-wave PAW DFT on slabs in the DFT code. Learned potentials proposed the structures, r²SCAN+rVV10 converged them, and any other method is a single point on those. Energies have no zero-point terms. The fastest of the searched reactions is taken for each member, by transition-state theory at 250 °C and 10 Pa, so its sort can change along the series. No rate can exceed the gas's collisions with a site. A star marks what is bound to the surface, and an amorphous face is one small patch, whose sites may not be typical. A product can fall back until its by-product leaves, or until a further step uses it up, which is assumed to take a second. An H atom that splits off an arriving molecule on a metal is assumed not to return. This method's transition states missed our check against measurements: r²SCAN+rVV10 put 18 of 19, mostly of small molecules on silicon and metals, lower against the gas than experiments do, and was off by 0.38 eV on average (76% of their mean size, or 3.7 decades in a rate at 250 °C), and rev-vdW-DF2 by 0.30 eV (59%). A second check judged r²SCAN+rVV10's mean errors by pass marks that we fixed beforehand. Its measurements are mostly of small molecules, and its desorptions mostly of weakly bound ones, near 200 K. The 55 free-energy barriers to desorption from metals were 22% off, mostly too high, which passes, but is no better than guessing one value for all (rev-vdW-DF2 was 30% off, mostly too low, and misses). Without Au and Ag r²SCAN+rVV10's error is 32%, which would miss. The 31 on bare oxides and graphite were 18% off, which passes (rev-vdW-DF2 was 29% off, and misses). The 20 prefactors of desorption were 1.5 decades off, mostly too high, which only just passes, but is no better than guessing one value for all. The 16 free-energy barriers to a first reaction on metals were 26% off, mostly too low, which misses (rev-vdW-DF2 was 26% off, mostly too low, and misses). The 14 free-energy barriers to a layer's decomposition on metals were 51% off, mostly too high, which misses, and is no better than guessing one value for all (rev-vdW-DF2 was 50% off, and misses). The worst was four times too high, in a perfect layer that left its fragments no free site, and 3 more layers gave no value. The 10 chances that a precursor reacts at a collision were 4.2 decades off, too high in 8, which misses, and is no better than guessing one value for all (rev-vdW-DF2 was 4.0 decades off, too high in 8, and misses). About half of those references are our estimates from the dose that saturates a face, whereas the calculation is for its best site. The 12 chances that H₂ or CH₄ reacts at a collision with a metal were 1.6 decades off, too high in 12, which passes (rev-vdW-DF2 was 1.0 decades off, too high in 10, and passes). The 43 full layers' densities were 27% off, which misses. On metals the outcome was right for 42 of 43 molecules that react on heating, and 18 of 27 that leave whole, which misses. Another 5 of its slowest cases hadn't ended. No rate was checked for a precursor of Mo, Ru or Hf, on a native oxide, or for any precursor on a layer. These are calculated steps on ideal slabs, and no forecast of whether or where a film grows, even where the methods agree. A rule that we built on such steps called 22 of 50 published cases of selective deposition rightly (44%), where always saying “no selectivity” gets 25."], "members": [{"member": "HCl [hydrogen chloride]", "note": "C₃H₉Si* + HCl → C₃H₉ClSi + H*.", "r²SCAN+rVV10": 1.4, "rev-vdW-DF2": 1.35, "optB88-vdW": 1.4, "HSE06-D3(BJ)": 1.45, "ωB97M-V": 1.45}, {"member": "HNMe₂ [dimethylamine]", "note": "C₃H₉Si* + HNMe₂ → C₅H₁₅NSi + H*. A stretch of its way has no located saddle, and a higher one may lie there. In r²SCAN+rVV10 its products lie 0.29 eV above that top, which can matter more to its rate.", "r²SCAN+rVV10": 1.05, "rev-vdW-DF2": 0.99, "optB88-vdW": 1.06, "HSE06-D3(BJ)": 1.18, "ωB97M-V": 1.08}, {"member": "H₂ [hydrogen]", "note": "C₃H₉Si* + H₂ → C₃H₁₀Si + H*.", "r²SCAN+rVV10": 2.58, "rev-vdW-DF2": 2.52, "optB88-vdW": 2.59, "HSE06-D3(BJ)": 2.62, "ωB97M-V": 2.71}, {"member": "H₂O [water]", "note": "C₃H₉Si* + H₂O → C₃H₁₀OSi + H*.", "r²SCAN+rVV10": 1.44, "rev-vdW-DF2": 1.35, "optB88-vdW": 1.39, "HSE06-D3(BJ)": 1.51, "ωB97M-V": 1.47}, {"member": "NH₃ [ammonia]", "note": "C₃H₉Si* + NH₃ → C₃H₁₁NSi + H*.", "r²SCAN+rVV10": 1.39, "rev-vdW-DF2": 1.33, "optB88-vdW": 1.39, "HSE06-D3(BJ)": 1.47, "ωB97M-V": 1.42}], "agreement": {"margin": 0.03, "all methods": {"on_each_member's_sign": {"agree": 5, "disagree": 0}, "on_each_pair's_order": {"agree": 7, "disagree": 0, "too_close_to_tell": 3}}, "rev-vdW-DF2 against r²SCAN+rVV10": {"on_each_member's_sign": {"agree": 5, "disagree": 0}, "on_each_pair's_order": {"agree": 7, "disagree": 0, "too_close_to_tell": 3}, "mean_difference": -0.064, "mean_absolute_difference_as_percent_of_the_mean_size": 4.1, "mean_absolute_difference_in_changes_between_members_as_percent_of_their_mean_size": 2.6}, "optB88-vdW against r²SCAN+rVV10": {"on_each_member's_sign": {"agree": 5, "disagree": 0}, "on_each_pair's_order": {"agree": 7, "disagree": 0, "too_close_to_tell": 3}, "mean_difference": -0.006, "mean_absolute_difference_as_percent_of_the_mean_size": 0.9, "mean_absolute_difference_in_changes_between_members_as_percent_of_their_mean_size": 4.2}, "HSE06-D3(BJ) against r²SCAN+rVV10": {"on_each_member's_sign": {"agree": 5, "disagree": 0}, "on_each_pair's_order": {"agree": 9, "disagree": 0, "too_close_to_tell": 1}, "mean_difference": 0.074, "mean_absolute_difference_as_percent_of_the_mean_size": 4.7, "mean_absolute_difference_in_changes_between_members_as_percent_of_their_mean_size": 6.8}, "ωB97M-V against r²SCAN+rVV10": {"on_each_member's_sign": {"agree": 5, "disagree": 0}, "on_each_pair's_order": {"agree": 8, "disagree": 0, "too_close_to_tell": 2}, "mean_difference": 0.054, "mean_absolute_difference_as_percent_of_the_mean_size": 3.4, "mean_absolute_difference_in_changes_between_members_as_percent_of_their_mean_size": 7.1}}}, {"quantity": "the fastest reaction's effective free-energy barrier G at 250 °C and 10 Pa, in eV, such that its rate for a site is (kT/h) exp(−G/kT)", "methods_and_checks": ["Each member is the first loss from one small, full layer, of a molecule from its better-held half (or of the nearest pairs, for a disulfide). A molecule's going back as it came is left out of the losses by heat. Which sorts were searched depends on what lies near those molecules, such as a proton of the face's, so a difference between members may be their packings' doing. A lower path, or another reaction altogether, may exist. Plane-wave PAW DFT on slabs in the DFT code. Learned potentials proposed the structures, r²SCAN+rVV10 converged them, and any other method is a single point on those. Energies have no zero-point terms. The fastest of the searched reactions is taken for each member, by transition-state theory at 250 °C and 10 Pa, so its sort can change along the series. No rate can exceed the gas's collisions with a site. A star marks what is bound to the surface, and an amorphous face is one small patch, whose sites may not be typical. A product can fall back until its by-product leaves, or until a further step uses it up, which is assumed to take a second. An H atom that splits off an arriving molecule on a metal is assumed not to return. This method's transition states missed our check against measurements: r²SCAN+rVV10 put 18 of 19, mostly of small molecules on silicon and metals, lower against the gas than experiments do, and was off by 0.38 eV on average (76% of their mean size, or 3.7 decades in a rate at 250 °C), and rev-vdW-DF2 by 0.30 eV (59%). A second check judged r²SCAN+rVV10's mean errors by pass marks that we fixed beforehand. Its measurements are mostly of small molecules, and its desorptions mostly of weakly bound ones, near 200 K. The 55 free-energy barriers to desorption from metals were 22% off, mostly too high, which passes, but is no better than guessing one value for all (rev-vdW-DF2 was 30% off, mostly too low, and misses). Without Au and Ag r²SCAN+rVV10's error is 32%, which would miss. The 31 on bare oxides and graphite were 18% off, which passes (rev-vdW-DF2 was 29% off, and misses). The 20 prefactors of desorption were 1.5 decades off, mostly too high, which only just passes, but is no better than guessing one value for all. The 16 free-energy barriers to a first reaction on metals were 26% off, mostly too low, which misses (rev-vdW-DF2 was 26% off, mostly too low, and misses). The 14 free-energy barriers to a layer's decomposition on metals were 51% off, mostly too high, which misses, and is no better than guessing one value for all (rev-vdW-DF2 was 50% off, and misses). The worst was four times too high, in a perfect layer that left its fragments no free site, and 3 more layers gave no value. The 10 chances that a precursor reacts at a collision were 4.2 decades off, too high in 8, which misses, and is no better than guessing one value for all (rev-vdW-DF2 was 4.0 decades off, too high in 8, and misses). About half of those references are our estimates from the dose that saturates a face, whereas the calculation is for its best site. The 12 chances that H₂ or CH₄ reacts at a collision with a metal were 1.6 decades off, too high in 12, which passes (rev-vdW-DF2 was 1.0 decades off, too high in 10, and passes). The 43 full layers' densities were 27% off, which misses. On metals the outcome was right for 42 of 43 molecules that react on heating, and 18 of 27 that leave whole, which misses. Another 5 of its slowest cases hadn't ended. No rate was checked for a precursor of Mo, Ru or Hf, on a native oxide, or for any precursor on a layer. These are calculated steps on ideal slabs, and no forecast of whether or where a film grows, even where the methods agree. A rule that we built on such steps called 22 of 50 published cases of selective deposition rightly (44%), where always saying “no selectivity” gets 25."], "members": [{"member": "HCl [hydrogen chloride]", "note": "C₃H₉Si* + HCl → C₃H₉ClSi + H*. In r²SCAN+rVV10 that rate is 10^-10.8 s⁻¹.", "r²SCAN+rVV10": 2.47, "rev-vdW-DF2": 2.46, "optB88-vdW": 2.45, "HSE06-D3(BJ)": 2.52, "ωB97M-V": 2.54}, {"member": "HNMe₂ [dimethylamine]", "note": "C₃H₉Si* + HNMe₂ → C₅H₁₅NSi + H*. A stretch of its way has no located saddle, and a higher one may lie there. In r²SCAN+rVV10 its products lie 0.29 eV above that top, which can matter more to its rate. In r²SCAN+rVV10 that rate is 10^-8.7 s⁻¹.", "r²SCAN+rVV10": 2.26, "rev-vdW-DF2": 2.21, "optB88-vdW": 2.14, "HSE06-D3(BJ)": 2.35, "ωB97M-V": 2.25}, {"member": "H₂ [hydrogen]", "note": "C₃H₉Si* + H₂ → C₃H₁₀Si + H*. In r²SCAN+rVV10 that rate is 10^-22.4 s⁻¹.", "r²SCAN+rVV10": 3.68, "rev-vdW-DF2": 3.61, "optB88-vdW": 3.66, "HSE06-D3(BJ)": 3.69, "ωB97M-V": 3.8}, {"member": "H₂O [water]", "note": "C₃H₉Si* + H₂O → C₃H₁₀OSi + H*. In r²SCAN+rVV10 that rate is 10^-11.2 s⁻¹.", "r²SCAN+rVV10": 2.51, "rev-vdW-DF2": 2.49, "optB88-vdW": 2.47, "HSE06-D3(BJ)": 2.63, "ωB97M-V": 2.57}, {"member": "NH₃ [ammonia]", "note": "C₃H₉Si* + NH₃ → C₃H₁₁NSi + H*. In r²SCAN+rVV10 that rate is 10^-10.6 s⁻¹.", "r²SCAN+rVV10": 2.45, "rev-vdW-DF2": 2.4, "optB88-vdW": 2.38, "HSE06-D3(BJ)": 2.52, "ωB97M-V": 2.48}], "agreement": {"margin": 0.05, "all methods": {"on_each_member's_sign": {"agree": 5, "disagree": 0}, "on_each_pair's_order": {"agree": 8, "disagree": 0, "too_close_to_tell": 2}}, "rev-vdW-DF2 against r²SCAN+rVV10": {"on_each_member's_sign": {"agree": 5, "disagree": 0}, "on_each_pair's_order": {"agree": 8, "disagree": 0, "too_close_to_tell": 2}, "mean_difference": -0.04, "mean_absolute_difference_as_percent_of_the_mean_size": 1.5, "mean_absolute_difference_in_changes_between_members_as_percent_of_their_mean_size": 5.2}, "optB88-vdW against r²SCAN+rVV10": {"on_each_member's_sign": {"agree": 5, "disagree": 0}, "on_each_pair's_order": {"agree": 8, "disagree": 0, "too_close_to_tell": 2}, "mean_difference": -0.054, "mean_absolute_difference_as_percent_of_the_mean_size": 2.0, "mean_absolute_difference_in_changes_between_members_as_percent_of_their_mean_size": 8.6}, "HSE06-D3(BJ) against r²SCAN+rVV10": {"on_each_member's_sign": {"agree": 5, "disagree": 0}, "on_each_pair's_order": {"agree": 8, "disagree": 0, "too_close_to_tell": 2}, "mean_difference": 0.068, "mean_absolute_difference_as_percent_of_the_mean_size": 2.5, "mean_absolute_difference_in_changes_between_members_as_percent_of_their_mean_size": 9.0}, "ωB97M-V against r²SCAN+rVV10": {"on_each_member's_sign": {"agree": 5, "disagree": 0}, "on_each_pair's_order": {"agree": 8, "disagree": 0, "too_close_to_tell": 2}, "mean_difference": 0.054, "mean_absolute_difference_as_percent_of_the_mean_size": 2.2, "mean_absolute_difference_in_changes_between_members_as_percent_of_their_mean_size": 10.3}}}]}